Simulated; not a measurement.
{"formula": "BaAg2GeSe4", "space_group": "I222", "property": "Bader charges", "method": {"name": "r²SCAN+rVV10, with Bader's analysis of the density", "program": "our DFT code", "known_error": "In our tests on over 100 crystals, our DFT code's and VASP's mean charges of an element differed by 0.01 e in the median, and by about 0.3 e at most, in perchlorates, where our DFT code's match a calculation with all the electrons."}, "notes": ["A Bader charge is not an oxidation state: in a salt it's usually smaller, and in an alloy it also counts how the atoms share the space.", "Our own script averages the atoms' charges, and gives any maximum of the density on a bond between two like atoms of a non-metal or metalloid to those atoms.", "The remaining notes are on the crystal's structure and ground state.", "r²SCAN+rVV10 puts Cu's and Ag's filled d levels too high, so such a compound's gap is typically 0.6 to 1.1 eV too narrow, and can close."], "structure": {"cell": {"a": 7.049, "b": 7.289, "c": 8.21}, "sites": [["Ag", "4i", 0, 0, 0.3148], ["Ba", "2b", 0.5, 0, 0], ["Ge", "2d", 0, 0.5, 0], ["Se", "8k", 0.1928, 0.3083, 0.8376]], "relaxed_in": "r²SCAN+rVV10", "starting_structure": "a measured one from the Crystallography Open Database"}, "values": {"mean_charges_e": {"Ag": 0.29, "Ba": 1.49, "Ge": 1.04, "Se": -0.78}, "mean_basin_volumes_Å3": {"Ag": 22.3, "Ba": 27.1, "Ge": 15.0, "Se": 31.0}}, "ground_state": {"method": "r²SCAN+rVV10", "program": "our DFT code", "energy_above_hull_meV_per_atom": 0, "magnetic_order": "none"}, "run_times": {"this_property": ["Our DFT code, r²SCAN+rVV10 single point with Bader charges (8 atoms, 192 k-points): 14 s on 4 vCPUs (AMD EPYC)."]}}